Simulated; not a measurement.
{"formula": "Ca2RhCuSn4", "space_group": "Amm2", "property": "Bader charges", "method": {"name": "r²SCAN, with Bader's analysis of the density", "program": "our DFT code", "known_error": "In our tests on over 100 crystals, our DFT code's and VASP's mean charges of an element differed by 0.01 e in the median, and by about 0.3 e at most, in perchlorates, where our DFT code's match a calculation with all the electrons."}, "notes": ["Sites are numbered by element in the order of the structure's list, and are given only where an element's atoms differ by 0.05 e or more.", "A Bader charge is not an oxidation state: in a salt it's usually smaller, and in an alloy it also counts how the atoms share the space.", "Our own script averages the atoms' charges, and gives any maximum of the density on a bond between two like atoms of a non-metal or metalloid to those atoms.", "Electrons between the atoms, as in an electride, count as an atom's unless the density has a maximum there.", "The values leave out spin–orbit coupling."], "values": {"mean_charges_e": {"Ca": 1.37, "Rh": -1.12, "Cu": -0.51, "Sn": -0.28}, "charges_of_unlike_sites_e": {"Sn1": -0.22, "Sn2": -0.33}, "mean_basin_volumes_Å3": {"Ca": 14.5, "Rh": 23.2, "Cu": 17.9, "Sn": 27.7}}, "structure": {"cell": {"a": 7.413, "b": 4.339, "c": 11.238}, "sites": [["Ca", "2a", 0, 0, 0], ["Ca", "2b", 0.5, 0, 0.1318], ["Rh", "2a", 0, 0, 0.2726], ["Cu", "2b", 0.5, 0, 0.8568], ["Sn", "4c", 0.2029, 0, 0.7102], ["Sn", "4c", 0.2952, 0, 0.4198]], "relaxed_in": "r²SCAN", "starting_structure": "a calculated one from the Open Quantum Materials Database"}, "ground_state": {"method": "r²SCAN", "program": "our DFT code", "energy_above_hull_meV_per_atom": 27, "magnetic_order": "none"}, "run_times": {"this_property": ["Our DFT code, r²SCAN single point with Bader charges (8 atoms, 540 k-points): 56 s on 4 vCPUs (AMD EPYC)."]}}